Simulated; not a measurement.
{"formula": "YPd2Sn", "space_group": "Fm-3m", "property": "dilute substitutional solute", "of": {"solute": "Ni"}, "method": {"name": "r²SCAN supercell, relaxed in a fixed cell and corrected for its strain", "program": "dft", "known_error": "In pure non-magnetic metals, plain r²SCAN missed 22 measured heats of solution by 0.13 eV on average and up to 0.5, 32 changes of volume by 0.6 Å³ and up to 3.8, with transition metals' the worst, and 18 bindings with a vacancy by 0.07 eV and up to 0.2, and all three heats at saturation were 0.3 to 0.7 eV too high; no compound was checked."}, "notes": ["One atom of Ni took the place of one of Pd or Y or Sn in a supercell of 48 atoms that repeats every 9.5 Å, and the atoms were relaxed in the fixed cell. Each of three unlike sites was calculated.", "The values leave out spin–orbit coupling.", "The remaining notes are on the crystal's structure and ground state.", "A real form can lie above another if it is made at high pressure or temperature. DFT can also misrank two forms, as r²SCAN puts rutile above anatase, and hcp Co above bcc."], "caution": "The crystal's structure or ground state is in some doubt; see the notes after the results.", "values": {"heat_of_solution_from_its_element_eV": null, "heat_of_solution_at_saturation_eV": null, "change_of_volume_Å3_per_solute_atom": null}, "structure": {"cell": {"a": 6.752}, "sites": [["Y", "4a", 0, 0, 0], ["Pd", "8c", 0.25, 0.25, 0.25], ["Sn", "4b", 0.5, 0.5, 0.5]], "relaxed_in": "r²SCAN", "starting_structure": "a measured one from the Crystallography Open Database"}, "ground_state": {"method": "r²SCAN", "program": "dft", "energy_above_hull_meV_per_atom": 27, "magnetic_order": "none"}, "notes_on_the_results": {"notes": ["With the Ni on Sn, a check fails. Of the 23 atoms over 5.6 Å away, it moves 4 by more than the 0.5 Å that is allowed. The largest such move is Pd's 0.61 Å, so the supercell may be too small for it, or the crystal unstable. So the numbers below are only as calculated, and none counts as a value.", "Its heat of solution on Pd is 0.43 eV, counted from ferromagnetic fcc Ni (space group Fm-3m). That is for the growth of the host that favours the solute most, with a chemical potential, counted from the element at 0 K, of −0.60 eV for Pd, in equilibrium with solid Y₃Pd₇Sn₃ (structure by analogy) and solid YPdSn from the Materials Project. The heat would be 0.67 eV on Y and 1.25 eV on Sn, in the growth that favours each. So those differences needn't be site preferences. The Ni prefers the site of Pd to that of Y by 0.25 eV where the host is grown poorest in Pd or Y, and the site of Pd to that of Y by 0.31 eV where it is poorest in Sn. None of the compounds of Ni that were calculated would form first in that growth, so the heat at saturation is the same. The higher the heat at saturation, the less dissolves.", "With the Ni on Pd, relaxing moves the nearest atoms: 4 Y by 0.04 Å inwards; 4 Sn by 0.06 Å inwards; 6 Pd by 0.01 Å outwards. The Ni stays on the site, and as nearest neighbours has 4 Sn at 2.86 Å, 4 Y at 2.88 Å and 6 Pd at 3.39 Å. By the cell's stress and the host's bulk modulus, each atom of Ni would shrink the crystal by 4.6 Å³, or 24% of a mean atom's volume. The Ni has next to no moment.", "On Y the Ni would change the volume by −12.0 Å³, has a moment of 0.74 μB, and has 8 Pd at 2.55 Å and 6 Sn at 3.44 Å.", "No site between the atoms was calculated. Each cell was relaxed again after the Ni had been pushed 0.3 Å off its place, so that no symmetry could hold it. That gained no more than 0.02 eV. A lower form may still have been missed. Zero-point motion and the entropy of vibrations are left out.", "The remaining notes are on the crystal's structure and ground state.", "The crystal lies 27 meV per atom above another structure of this formula, one built by analogy with a form of YPt₂Sn, in space group P6_3/mmc."]}, "run_times": {"this_property": ["Choice of a supercell: 2 s on 16 vCPUs (AMD EPYC).", "r²SCAN single point (4 atoms, 12×12×12 k-mesh): 5 s on 4 vCPUs (AMD EPYC 9R45).", "r²SCAN single point, 2 runs (4 atoms, 12×12×12 k-mesh): 7 s each on 4 vCPUs (AMD EPYC).", "r²SCAN single point, 6 runs (48 atoms): from 40 s (18 k-points, spin-polarised) to 4.3 min (144 k-points, spin-polarised) on 16 vCPUs, summing to 13 min.", "r²SCAN relaxation in a fixed cell, 14 runs (48 atoms, 18 k-points): from 21 s (4 steps) to 3.0 min (spin-polarised, 5 steps) on 16 vCPUs, summing to 20 min.", "Together these used 8.7 vCPU-hours.", "Its runs, timed or not, include those on the perfect crystal, but not any shared ones behind its elements' energies and its competing phases."]}}